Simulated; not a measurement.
{"formula": "Na2LiAlH6", "space_group": "Fm-3m", "property": "Seebeck coefficient against doping and temperature", "of": {"carriers": "electrons"}, "method": {"name": "Boltzmann equation at a constant relaxation time, on HSE06's bands with spin–orbit coupling, as our own script fitted them to its levels and r²SCAN's", "program": "The DFT code and BoltzTraP2 26.3.1", "known_error": "In our only tests with gaps over 1 eV in r²SCAN, on three oxides and TiCoSb, whose gaps reach 2.2 eV, it fell short of all 14 measured coefficients, typically by a third."}, "notes": ["BoltzTraP2 interpolated the bands from 152 k-points that symmetry leaves distinct, and misses further points near the edges by about 1 meV.", "Each mass is that of one parabolic band with as many electrons and the same conductivity or Seebeck coefficient.", "While one sign of carrier conducts, the coefficient depends on how the relaxation time changes with energy, and not on its length. The second set of values has scattering in proportion to the density of states, which in doped crystals missed measurements by more, nearly always falling short, and sometimes had the wrong sign.", "Doping only moves the Fermi level in the static crystal's bands, which is crude at 10²¹ per cm³. Phonon drag and polarons are left out, and whether the crystal can be so doped or so heated isn't calculated.", "The remaining notes are on the crystal's structure and ground state.", "The gap in r²SCAN is typically 20 to 30% too narrow, by our tests."], "caution": "Some of these results are doubtful; see the notes after them.", "structure": {"cell": {"a": 7.29}, "sites": [["Na", "8c", 0.25, 0.25, 0.25], ["Li", "4a", 0, 0, 0], ["Al", "4b", 0.5, 0.5, 0.5], ["H", "24e", 0.2617, 0, 0]], "relaxed_in": "r²SCAN", "starting_structure": "a calculated one from the Materials Project"}, "values": {"net_doping_per_cm3": [1e+18, 1e+19, 1e+20, 1e+21], "seebeck_coefficient_microvolt_per_K": {"300 K": [-556, -360, -180, -65], "600 K": [-667, -470, -278, -119], "900 K": [-730, -531, -336, -158]}, "seebeck_coefficient_with_scattering_by_density_of_states_microvolt_per_K": {"300 K": [-453, -265, -116, -32], "600 K": [-580, -384, -200, -71], "900 K": [-651, -454, -262, -109]}, "conductivity_over_relaxation_time_1e18_per_ohm_m_s": {"300 K": [0.059, 0.59, 5.9, 56], "600 K": [0.058, 0.58, 5.7, 54], "900 K": [0.055, 0.55, 5.5, 53]}, "fermi_level_above_the_conduction_band_bottom_eV": {"300 K": [-0.08, -0.02, 0.05, 0.21], "600 K": [-0.25, -0.13, 0.0, 0.19], "900 K": [-0.43, -0.25, -0.07, 0.16]}, "conductivity_mass_in_electron_masses": {"300 K": [0.48, 0.48, 0.48, 0.5], "600 K": [0.49, 0.49, 0.49, 0.52], "900 K": [0.51, 0.51, 0.51, 0.53]}, "seebeck_mass_in_electron_masses": {"300 K": [1.6, 1.6, 1.7, 2.2], "600 K": [1.9, 1.9, 2.0, 2.2], "900 K": [2.1, 2.1, 2.1, 2.2]}, "highest_power_factor_over_relaxation_time_1e10_W_per_m_K2_s": {"300 K": 24, "600 K": 78, "900 K": 130}, "doping_at_that_power_factor_per_cm3": {"300 K": 7e+20, "600 K": 1e+21, "900 K": 1e+21}, "seebeck_coefficient_at_that_power_factor_microvolt_per_K": {"300 K": -81, "600 K": -119, "900 K": -158}, "with_a_coefficient_of_at_least_100_microvolt_per_K": {"highest_power_factor_over_relaxation_time_1e10_W_per_m_K2_s": {"300 K": 24}, "doping_at_that_power_factor_per_cm3": {"300 K": 4e+20}, "seebeck_coefficient_at_that_power_factor_microvolt_per_K": {"300 K": -102}}, "gap_of_these_bands_eV": 3.79}, "ground_state": {"method": "r²SCAN", "program": "dft", "energy_above_hull_meV_per_atom": 0, "magnetic_order": "none"}, "notes_on_the_results": {"notes": ["The bands are r²SCAN's, corrected by a fit to HSE06's own levels at 56 k-points. Near the edges the fit misses a point that is left out of it by about 1 meV, on average.", "The bands have a gap of 3.79 eV, against a gap of 3.37 eV in r²SCAN with spin–orbit coupling.", "Within 0.3 eV of their bottom, the conduction bands have minima at Γ (one valley), at L (4 valleys, 0.02 eV higher) and at X (3 valleys, 0.11 eV higher). Valleys with a barrier of under 15 meV between them count as one.", "The highest power factor is sought among the dopings of 10¹⁷ to 10²¹ per cm³ that give the coefficient the carriers' own sign, and leave the Fermi level within 0.5 eV of the gap. At 600 and 900 K it is still rising at one of those limits. At 300 K its coefficient is under 100 μV/K in size, so the carriers' own conduction of heat would leave a poor thermoelectric."]}, "run_times": {"this_property": ["r²SCAN+SOC single point with band energies, 3 runs (10 atoms, 5×5×5 k-mesh): from 4 s (bands at 6 k-points) to 10 s (bands at 20 k-points) on 4 vCPUs (AMD EPYC), summing to 22 s.", "r²SCAN+SOC single point with band energies, 2 runs (10 atoms, 5×5×5 k-mesh): 6 s (bands at 73 k-points) and 8 s (bands at 89 k-points) on 16 vCPUs (AMD EPYC).", "Gaussian-process model of a hybrid's correction to the bands, 3 runs: 1 s each on 4 vCPUs (AMD EPYC), summing to 3 s.", "HSE06+SOC single point with band energies, 2 runs (10 atoms, 4×4×4 k-mesh, light settings): 22 s (bands at 28 k-points) and 23 s (bands at 20 k-points) on 16 vCPUs (AMD EPYC).", "BoltzTraP2, band interpolation and Boltzmann transport (10 atoms, 4 bands, 152 irreducible k-points): 5 s on 4 vCPUs (AMD EPYC).", "BoltzTraP2, band interpolation and search for valleys (10 atoms, 4 bands, 152 irreducible k-points): 2 s on 4 vCPUs (AMD EPYC).", "Together these used 18 vCPU-minutes."]}}